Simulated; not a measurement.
{"formula": "Li2PbThCl8", "space_group": "P-1", "property": "refractive index and optical absorption", "method": {"name": "r²SCAN with spin–orbit coupling, by independent particles, with the shift that would give HSE06's gap without the coupling, and without excitons, local fields or phonons", "program": "dft", "known_error": "In our tests it missed 15 measured gaps of compounds of Tl, Pb or Bi by 0.4 eV on average, mostly too low, and eight refractive indices were 4% too high."}, "notes": ["Each transition is smeared by 0.1 eV, which limits how well an onset is placed.", "In our tests on five halides of Tl or Pb, HSE06's gap with the coupling was 0.4 to 1.0 eV narrower than the measured one.", "The remaining notes are on the crystal's structure and ground state.", "Without spin–orbit coupling, the gap in r²SCAN+rVV10 of a halide of Tl or Pb is typically about 10% too narrow.", "With spin–orbit coupling a gap in r²SCAN+rVV10 is usually too narrow, so it needn't be nearer the real one than the gap without."], "values": {"refractive_index_at_long_wavelengths": 1.8, "electronic_permittivity": 3.26, "refractive_index_at_589_nm": 1.85, "refractive_index_at_589_nm_by_polarisation": {"at 32° from b": 1.79, "at 50° from a": 1.87, "at 37° from c": 1.88}, "birefringence_at_long_wavelengths": 0.084, "birefringence_at_589_nm": 0.096, "abbe_number": 27, "onset_of_direct_absorption_at_1_per_μm_eV": 4.63, "onset_above_band_gap_eV": 0.02, "onset_of_direct_absorption_at_10_per_μm_eV": 4.64, "direct_absorption_at_589_nm_per_μm": 0, "efficiency_of_an_ideal_solar_cell_0.5_μm_thick_by_direct_absorption_percent": 0.0}, "structure": {"cell": {"a": 6.291, "b": 6.574, "c": 8.637, "alpha": 71.89, "beta": 90.24, "gamma": 79.31}, "sites": [["Li", "2i", 0.4567, 0.3644, 0.1715], ["Pb", "1a", 0, 0, 0], ["Th", "1b", 0, 0, 0.5], ["Cl", "2i", 0.1114, 0.2398, 0.6767], ["Cl", "2i", 0.1012, 0.2622, 0.2045], ["Cl", "2i", 0.3934, 0.7479, 0.5578], ["Cl", "2i", 0.4205, 0.7381, 0.0529]], "relaxed_in": "r²SCAN+rVV10", "starting_structure": "a calculated one from the Alexandria database"}, "ground_state": {"method": "r²SCAN+rVV10", "program": "dft", "energy_above_hull_meV_per_atom": 84, "magnetic_order": "none"}, "notes_on_the_results": {"notes": ["Every transition is moved up by 0.79 eV, which without the coupling would make the least direct gap 5.11 eV, as in HSE06. The coupling narrows r²SCAN's least direct gap by 0.48 eV, to 3.83 eV, which the shift makes 4.63 eV. It narrows r²SCAN's band gap by 0.39 eV, and the same change turns the 5.00 eV in HSE06 into 4.60 eV.", "Up to 12 eV, the mean ε₂, smoothed by 0.1 eV, has peaks of 1.8 at 4.8 eV, 4.9 at 7.1 eV and 3.5 at 10.6 eV.", "Without the coupling, by the same functional and shift, absorption would reach 1 per μm at 5.11 eV, which is 0.11 eV above its band gap of 5.00 eV; the index at 589 nm would be 1.83; the Abbe number would be 30.9; a film's efficiency would be 0.0%.", "HSE06's own gap with the coupling is 4.39 eV, where this spectrum takes 4.60."]}, "run_times": {"this_property": ["r²SCAN single point (12 atoms, 40 k-points): 25 s on 4 vCPUs (Intel Xeon).", "r²SCAN single point (12 atoms, 120 k-points): 10 s on 16 vCPUs (Intel Xeon).", "r²SCAN single point with band energies, 3 runs (12 atoms, 40 k-points): from 11 s (bands at 46 k-points) to 13 s (bands at 30 k-points) on 16 vCPUs (Intel Xeon), summing to 37 s.", "HSE06 single point with band energies (12 atoms, 18 k-points, bands at 9 k-points): 11 s on 16 vCPUs (AMD EPYC).", "r²SCAN+SOC single point with band energies (12 atoms, 40 k-points, with a search for the band edges over many further k-points): 38 s on 16 vCPUs (Intel Xeon).", "r²SCAN+SOC single point with independent-particle optics (12 atoms, 75 k-points, 600-point k-mesh for the optics, 232 bands): 10 min on 16 vCPUs (Intel Xeon).", "r²SCAN single point with independent-particle optics (12 atoms, 75 k-points, 600-point k-mesh for the optics, 116 bands): 90 s on 16 vCPUs (Intel Xeon).", "r²SCAN single point with independent-particle optics (12 atoms, 60 k-points, 116 bands, k·p interpolation between the k-points): 34 s on 4 vCPUs (AMD EPYC).", "Together these used 3.7 vCPU-hours."]}}